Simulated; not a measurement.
{"formula": "C12H13CdNO6S2", "space_group": "P2_1", "property": "effective masses", "method": {"name": "r²SCAN+rVV10 without spin–orbit coupling or phonons, as the bare bands' conductivity masses, averaged over each edge's carriers at 300 K", "program": "The DFT code and BoltzTraP2 26.3.1"}, "notes": ["The layers lie in the ab plane.", "A carrier's mass is the harmonic mean over directions.", "The distance to the next band is the least at one k-point, among the states within 0.1 eV of the edge.", "A density-of-states mass gives the effective density of states at 300 K, and can lie under the conductivity mass where a band isn't parabolic.", "Values are capped at 50 mₑ. A heavier mass is only rough, and the interpolation's noise can make it far too light.", "The remaining notes are on the crystal's structure and ground state.", "The gap in r²SCAN+rVV10 is typically 20 to 30% too narrow, by our tests."], "caution": "Some of these results are doubtful; see the notes after them.", "structure": {"cell": {"a": 8.479, "b": 5.992, "c": 14.307, "beta": 95.03}, "sites": [["N", "2a", 0.1631, 0.006, 0.1842], ["H", "2a", 0.0254, 0.047, 0.9101], ["H", "2a", 0.0277, 0.3222, 0.9548], ["H", "2a", 0.1039, 0.1814, 0.612], ["H", "2a", 0.1245, 0.2795, 0.4988], ["H", "2a", 0.1443, 0.6775, 0.232], ["H", "2a", 0.1653, 0.9035, 0.7774], ["H", "2a", 0.1998, 0.0136, 0.531], ["H", "2a", 0.2333, 0.5867, 0.6383], ["H", "2a", 0.2383, 0.084, 0.1431], ["H", "2a", 0.264, 0.6826, 0.3927], ["H", "2a", 0.3408, 0.0361, 0.7492], ["H", "2a", 0.4811, 0.0128, 0.5489], ["H", "2a", 0.4904, 0.7562, 0.6995], ["Cd", "2a", 0.408, 0.3987, 0.9508], ["C", "2a", 0.0154, 0.2224, 0.8908], ["C", "2a", 0.1425, 0.767, 0.1653], ["C", "2a", 0.1843, 0.183, 0.5563], ["C", "2a", 0.2598, 0.0175, 0.804], ["C", "2a", 0.2824, 0.6714, 0.1167], ["C", "2a", 0.3394, 0.2872, 0.5903], ["C", "2a", 0.3438, 0.499, 0.6319], ["C", "2a", 0.3524, 0.9144, 0.8891], ["C", "2a", 0.3731, 0.9792, 0.3427], ["C", "2a", 0.3738, 0.7704, 0.3853], ["C", "2a", 0.4823, 0.1758, 0.5819], ["C", "2a", 0.4863, 0.5945, 0.6659], ["O", "2a", 0.0682, 1.0012, 0.3432], ["O", "2a", 0.2114, 0.3319, 0.2862], ["O", "2a", 0.2499, 0.5219, 0.0558], ["O", "2a", 0.357, 0.0124, 0.9682], ["O", "2a", 0.423, 0.736, 0.8757], ["O", "2a", 0.4164, 0.748, 0.1424], ["S", "2a", 0.1787, 0.2912, 0.821], ["S", "2a", 0.1934, 0.0936, 0.2938]], "relaxed_in": "r²SCAN+rVV10", "starting_structure": "a measured one from the Crystallography Open Database"}, "values": {"electron_mass_mₑ": 7.1, "electron_masses_by_direction_mₑ": {"along b": 3.7, "along a": 6.6, "normal to the ab plane": "over 50"}, "electron_mass_within_layers_mₑ": 4.7, "electron_density_of_states_mass_mₑ": 5.0, "effective_density_of_conduction_states_at_300_K_per_cm3": 2.8e+20, "conduction_bottom_at": "Γ", "distance_to_the_next_conduction_band_eV": 0.14, "hole_mass_mₑ": 3.1, "hole_masses_by_direction_mₑ": {"at 2° from the normal to the bc plane": 1.6, "at 2° from c": 4.1, "along b": 8.2}, "hole_mass_within_layers_mₑ": 2.8, "hole_density_of_states_mass_mₑ": 3.2, "effective_density_of_valence_states_at_300_K_per_cm3": 1.4e+20, "valence_top_at": "Γ", "distance_to_the_next_valence_band_eV": 0.0}, "ground_state": {"method": "r²SCAN+rVV10", "program": "dft", "energy_above_hull_meV_per_atom": 220, "magnetic_order": "none"}, "notes_on_the_results": {"notes": ["Electrons, whose edge lies at Γ: 3.69 mₑ along b, 6.56 along a and 530 normal to the ab plane, with a harmonic mean of 7.06. Within the layers the mass runs from 3.69 mₑ along b to 6.56 along a, with a harmonic mean of 4.73. Their density-of-states mass, with all bands and valleys, is 4.97 mₑ. At the edge's own wavevector, the next band lies 0.28 eV higher. Among the states within 0.1 eV of the edge, that vertical distance falls to about 0.14 eV.", "The remaining notes are on the crystal's structure and ground state.", "Its volume ends 5% smaller than in the measured structure from which it began. The calculation leaves out thermal and zero-point expansion."], "on_the_method": {"known_error": "We have no test on bands as narrow as its electrons' and holes', whose masses depend strongly on the functional, and whose real carriers often hop as small polarons."}}, "run_times": {"this_property": ["r²SCAN+rVV10 single point with band energies, 5 runs (70 atoms, 18 k-points): from 34 s (bands at 28 k-points) to 5.0 min (bands at 320 k-points) on 16 vCPUs (AMD EPYC), summing to 13 min.", "BoltzTraP2, band interpolation and Boltzmann transport (70 atoms, 9 bands, 245 irreducible k-points): 4 s on 4 vCPUs (Intel Xeon).", "Together these used 3.5 vCPU-hours."]}}